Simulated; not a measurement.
{"material": "amorphous SiO₂/largely crystalline HfO₂ with an oxide layer of Ba, at 10.9×10¹⁴ cations/cm²", "family": "thinner and thicker dipole layers between amorphous silica and largely crystalline hafnia", "design": {"dopant": "Ba", "codopant": null, "share": 50, "cations": 12}, "added_cations_1e14_per_cm2": {"Ba": 10.88}, "method": "Learned potentials made this structure. NEP89 quenched the two films, and PET-MAD relaxed them, and then, with every mass set to 25 u, melted the middle of the stack at 5000 K, held it at 3200 K for 4.5 ps, cooled it to 1400 K in 9 ps and then to 100 K, and relaxed it. r²SCAN at 500 eV (PAW, Γ point, dipole correction) then relaxed it for up to 12 steps, towards 0.12 eV/Å. Atoms tagged 0 stayed where the potentials put them, and those tagged 2 moved as one body. The undoped stacks' and crystalline oxides' values were calculated beforehand in the DFT code, with the same PAW files. A threshold shift is the vacuum step of a blank, which is the same stack with a layer of HfO₂, less this stack's. The blank's layer has as many cations as this one. What HSE06 adds to the blank is taken from a blank with eight. No cell was tested for whether bonds still join the silica to the hafnia.", "check_against_measurements": "At this dose the method failed its check. With La, Al and Y, mean shifts from the blank were 0.37 V off, where predicting no shift gives 0.29, though the three came out in the measured order. From the stack with no layer, which wasn't the check's zero, they were 0.20 V off. The measured values were interpolated or scaled from other doses, and the other elements and quantities are unchecked at this one. No measured shift was compared for Ba.", "limits": "There is no silicon channel, gate metal or fixed charge, and the layer was put at the interface by hand. The potentials have no explicit long-range electrostatics. PET-MAD's energies favour large dipoles more than r²SCAN's do, so it probably exaggerates differences between layers. The slab's free faces can set its gap. The melt's height is fixed by an assumed volume for each oxide, which the added thickness mostly repeats.", "note": "This is one small glass. Its step scatters from glass to glass by 0.6 to 1.2 V, depending on the layer, so only the mean of many is a prediction. A state's shares are as the DFT code divides it among the atoms, and another division would give other shares.", "zero_of_the_shifts": "The blank only adds HfO₂ to HfO₂, which should shift nothing, yet its vacuum step lies 0.41 ± 0.05 V from that of the stack with no layer, for an unknown cause. So the zero of these shifts is unsure by about that much, and those from the blank were mostly more negative than the measured ones.", "threshold_shift_of_all_cells_V": {"mean": -1.905, "standard_error": 0.092, "cells": 128, "mean_from_the_stack_with_no_layer": -1.495}, "r2SCAN": {"vacuum_step_hafnia_less_silica_eV": 1.468, "slab_gap_eV": 2.542, "highest_filled_state_shares": {"Si": 0.0, "O": 0.95, "Hf": 0.04, "Ba": 0.02}, "lowest_empty_state_shares": {"Si": 0.26, "O": 0.67, "Hf": 0.0, "Ba": 0.07}, "threshold_shift_V": -3.461, "largest_force_left_eV_per_angstrom": 0.107, "dopants": {"Ba": {"effective_coordination_number": 5.5, "oxygen_bond_angstrom": 2.69, "share_of_its_oxygens_on_Si": 0.5, "share_of_its_oxygens_on_Hf": 0.52}}, "Si_O_Si_bridges": 43, "oxygens_on_one_Si": 11, "O_O_bonds": 0}, "structure_from_the_learned_potentials": {"cell_angstrom": [10.5, 10.5, 31.0], "elements": "Si Si Si O O Si O Si O O O O O Si O Si O Si O O O Si O O Si O O O O O Si Si Si O Si Si O Si O O O O Si O Si O O O O O Si Si O O O Si Si O O O Si O O Si O O O O O O O O O O Hf O Hf Hf Hf O O Hf O O O O O O Hf Hf O Hf Hf O O Hf Hf O O Hf Hf Hf O O O Hf O Hf O Hf Hf O O O O O Hf O O Hf O O O O O O O O O O Hf O O O O O Hf O O Hf O O O Hf O O O Ba O O O O Ba O Ba Ba Ba O Ba Ba O Ba O Ba Ba Ba O Ba", "tags": "011111111000010101011101111100100011001111100111110000000001000010010111211122221121122112212122121221212111221211121122111121211211222121222221111111111111111111111111", "positions_angstrom": [[6.223, 4.49, 6.389], [6.051, 4.43, 9.439], [8.312, 2.599, 10.653], [3.556, 0.247, 12.792], [8.476, 7.346, 15.453], [1.361, 5.693, 10.526], [1.104, 4.792, 9.203], [9.409, 7.185, 11.366], [10.314, 8.475, 10.929], [4.187, 0.811, 5.739], [7.568, 8.087, 5.84], [6.368, 3.982, 7.917], [7.666, 4.291, 5.641], [5.51, 6.604, 12.858], [9.73, 7.758, 7.322], [4.474, 1.279, 11.934], [4.166, 2.169, 7.933], [8.097, 1.446, 16.452], [9.373, 4.705, 7.576], [8.367, 0.165, 17.428], [1.417, 10.431, 16.842], [1.992, 10.199, 12.666], [4.89, 8.663, 6.194], [0.992, 0.959, 12.589], [8.432, 6.453, 14.141], [6.087, 5.975, 9.645], [6.654, 9.282, 10.319], [9.173, 5.046, 14.278], [3.679, 10.112, 8.032], [10.27, 10.38, 7.049], [7.281, 10.318, 9.25], [9.988, 9.17, 8.063], [6.169, 7.696, 6.649], [6.127, 0.39, 8.214], [6.58, 7.53, 9.986], [3.934, 4.222, 11.467], [9.416, 6.224, 5.292], [9.2, 7.764, 5.787], [9.652, 3.138, 9.787], [2.406, 4.861, 11.441], [4.598, 7.246, 13.974], [9.057, 7.447, 12.918], [1.269, 8.587, 10.213], [8.571, 9.499, 8.74], [10.389, 3.931, 8.588], [5.772, 7.458, 11.517], [7.923, 1.112, 10.04], [7.102, 3.628, 10.384], [1.997, 7.139, 10.201], [9.143, 2.658, 16.757], [9.216, 4.729, 5.946], [3.746, 9.859, 6.412], [6.428, 7.874, 8.273], [5.076, 3.48, 5.784], [2.205, 9.547, 5.872], [0.645, 10.102, 5.716], [0.906, 2.618, 6.046], [0.977, 9.071, 8.683], [0.717, 1.18, 5.244], [4.538, 4.019, 9.984], [3.995, 2.358, 6.313], [5.842, 6.102, 6.351], [2.51, 2.918, 5.92], [4.596, 0.791, 8.695], [4.332, 0.944, 10.286], [0.59, 2.769, 7.666], [10.373, 3.712, 5.37], [2.081, 9.703, 11.02], [10.183, 8.895, 5.021], [6.927, 6.11, 13.535], [5.923, 1.409, 12.505], [4.851, 5.073, 12.47], [9.742, 4.717, 24.157], [8.536, 8.498, 20.973], [9.627, 2.951, 21.978], [6.757, 4.722, 16.592], [0.993, 0.582, 24.45], [6.242, 8.49, 25.547], [2.738, 3.244, 25.549], [6.242, 9.964, 24.158], [4.56, 5.108, 18.138], [9.987, 10.112, 21.512], [6.241, 1.992, 23.964], [9.542, 1.514, 20.723], [10.454, 6.574, 19.654], [4.49, 1.947, 25.922], [0.991, 1.952, 25.922], [4.495, 3.105, 21.559], [6.173, 2.004, 21.318], [9.741, 3.246, 25.55], [2.743, 9.967, 24.164], [9.753, 6.849, 21.542], [6.238, 3.243, 25.549], [7.543, 7.894, 18.305], [0.992, 7.2, 25.923], [9.744, 8.495, 25.551], [4.534, 9.932, 20.113], [2.742, 1.994, 23.964], [3.884, 2.907, 16.934], [4.491, 0.58, 24.449], [4.489, 5.829, 24.443], [7.983, 9.556, 19.113], [6.244, 7.241, 23.96], [1.349, 3.17, 21.264], [7.987, 1.948, 25.92], [2.74, 4.668, 17.141], [6.3, 3.055, 19.527], [2.903, 1.872, 21.713], [7.992, 7.198, 25.916], [0.991, 5.834, 24.446], [7.02, 8.501, 22.341], [0.987, 4.394, 25.976], [4.624, 0.599, 22.203], [2.664, 6.629, 16.689], [6.522, 1.896, 16.477], [4.49, 4.389, 25.97], [1.137, 4.931, 20.261], [1.056, 0.671, 22.351], [9.747, 1.997, 23.966], [2.742, 8.493, 25.549], [3.166, 1.006, 19.949], [1.906, 4.285, 15.38], [0.576, 8.406, 21.796], [7.671, 3.072, 22.036], [7.99, 4.39, 25.972], [4.298, 6.221, 22.435], [9.744, 9.967, 24.162], [7.872, 6.506, 22.337], [5.723, 8.382, 20.997], [6.24, 4.714, 24.157], [2.668, 7.247, 21.881], [8.019, 10.425, 22.424], [4.493, 7.196, 25.916], [2.74, 7.244, 23.962], [9.752, 7.246, 23.963], [6.492, 0.296, 19.997], [7.99, 5.829, 24.445], [1.036, 5.931, 22.299], [2.738, 4.717, 24.161], [7.991, 0.579, 24.449], [4.494, 9.637, 25.974], [7.99, 9.639, 25.975], [0.994, 9.643, 25.979], [5.68, 3.466, 17.683], [10.441, 5.899, 11.276], [8.169, 7.118, 10.384], [8.446, 0.957, 14.897], [9.02, 5.513, 17.46], [4.387, 9.342, 18.245], [9.659, 4.691, 21.021], [3.055, 8.843, 20.84], [8.727, 2.425, 12.162], [5.727, 5.446, 20.665], [3.629, 2.715, 12.015], [0.085, 2.882, 14.401], [1.759, 8.321, 18.626], [1.556, 1.766, 10.269], [2.706, 6.122, 20.206], [2.17, 6.552, 14.251], [3.774, 0.447, 16.346], [1.599, 9.061, 13.676], [10.128, 9.467, 15.566], [1.223, 4.243, 18.377], [0.502, 1.607, 18.532], [7.94, 10.397, 12.621], [5.502, 7.184, 16.815], [10.005, 9.816, 19.484], [6.872, 3.448, 14.18]]}, "structure_after_r2SCAN": {"cell_angstrom": [10.5, 10.5, 31.0], "elements": "Si Si Si O O Si O Si O O O O O Si O Si O Si O O O Si O O Si O O O O O Si Si Si O Si Si O Si O O O O Si O Si O O O O O Si Si O O O Si Si O O O Si O O Si O O O O O O O O O O Hf O Hf Hf Hf O O Hf O O O O O O Hf Hf O Hf Hf O O Hf Hf O O Hf Hf Hf O O O Hf O Hf O Hf Hf O O O O O Hf O O Hf O O O O O O O O O O Hf O O O O O Hf O O Hf O O O Hf O O O Ba O O O O Ba O Ba Ba Ba O Ba Ba O Ba O Ba Ba Ba O Ba", "tags": "011111111000010101011101111100100011001111100111110000000001000010010111211122221121122112212122121221212111221211121122111121211211222121222221111111111111111111111111", "positions_angstrom": [[6.223, 4.49, 6.389], [6.07, 4.418, 9.452], [8.335, 2.576, 10.649], [3.585, 0.178, 12.778], [8.465, 7.146, 15.381], [1.393, 5.651, 10.473], [1.127, 4.802, 9.119], [9.439, 7.13, 11.317], [10.348, 8.428, 10.9], [4.187, 0.811, 5.739], [7.568, 8.087, 5.84], [6.368, 3.982, 7.917], [7.666, 4.291, 5.641], [5.603, 6.543, 12.842], [9.73, 7.758, 7.322], [4.51, 1.214, 11.934], [4.166, 2.169, 7.933], [8.168, 1.222, 16.322], [9.373, 4.705, 7.576], [8.423, -0.062, 17.279], [1.503, 10.256, 16.649], [2.034, 10.102, 12.621], [4.89, 8.663, 6.194], [1.027, 0.856, 12.536], [8.498, 6.291, 14.054], [6.071, 5.968, 9.619], [6.65, 9.266, 10.292], [9.301, 4.918, 14.147], [3.679, 10.112, 8.032], [10.27, 10.38, 7.049], [7.276, 10.318, 9.247], [9.988, 9.17, 8.063], [6.169, 7.696, 6.649], [6.127, 0.39, 8.214], [6.604, 7.512, 9.986], [3.946, 4.163, 11.465], [9.416, 6.224, 5.292], [9.2, 7.764, 5.787], [9.669, 3.132, 9.779], [2.4, 4.753, 11.362], [4.786, 7.24, 13.994], [9.091, 7.357, 12.866], [1.305, 8.549, 10.193], [8.571, 9.499, 8.74], [10.389, 3.931, 8.588], [5.844, 7.431, 11.515], [7.924, 1.12, 9.993], [7.149, 3.641, 10.385], [2.033, 7.098, 10.162], [9.193, 2.448, 16.619], [9.216, 4.729, 5.946], [3.746, 9.859, 6.412], [6.428, 7.874, 8.273], [5.076, 3.48, 5.784], [2.205, 9.547, 5.872], [0.645, 10.102, 5.716], [0.906, 2.618, 6.046], [0.977, 9.071, 8.683], [0.717, 1.18, 5.244], [4.576, 3.966, 9.988], [3.995, 2.358, 6.313], [5.842, 6.102, 6.351], [2.51, 2.918, 5.92], [4.596, 0.791, 8.695], [4.331, 0.921, 10.276], [0.59, 2.769, 7.666], [10.373, 3.712, 5.37], [2.151, 9.654, 10.965], [10.183, 8.895, 5.021], [7.017, 5.924, 13.389], [5.976, 1.302, 12.453], [4.799, 5.094, 12.439], [9.783, 4.475, 23.923], [8.603, 8.286, 20.804], [9.662, 2.74, 21.767], [6.82, 4.478, 16.432], [1.034, 0.34, 24.216], [6.283, 8.248, 25.313], [2.779, 3.002, 25.315], [6.283, 9.722, 23.923], [4.633, 4.854, 17.984], [10.044, 9.89, 21.328], [6.282, 1.75, 23.73], [9.582, 1.289, 20.525], [10.503, 6.354, 19.424], [4.531, 1.705, 25.688], [1.032, 1.71, 25.688], [4.576, 2.834, 21.346], [6.254, 1.725, 21.155], [9.782, 3.004, 25.315], [2.784, 9.725, 23.929], [9.803, 6.617, 21.332], [6.279, 3.0, 25.314], [7.652, 7.657, 18.158], [1.033, 6.958, 25.688], [9.786, 8.253, 25.317], [4.582, 9.706, 19.922], [2.783, 1.752, 23.73], [3.946, 2.652, 16.783], [4.532, 0.338, 24.214], [4.53, 5.587, 24.208], [8.048, 9.32, 18.977], [6.286, 6.998, 23.726], [1.413, 2.926, 20.987], [8.028, 1.705, 25.686], [2.838, 4.448, 16.971], [6.38, 2.772, 19.337], [2.959, 1.646, 21.5], [8.033, 6.955, 25.682], [1.032, 5.592, 24.212], [7.058, 8.269, 22.148], [1.028, 4.152, 25.741], [4.667, 0.335, 21.973], [2.725, 6.422, 16.547], [6.59, 1.655, 16.293], [4.531, 4.146, 25.736], [1.174, 4.703, 20.02], [1.12, 0.439, 22.114], [9.788, 1.754, 23.731], [2.783, 8.251, 25.315], [3.179, 0.745, 19.734], [2.135, 4.108, 15.137], [0.642, 8.165, 21.56], [7.721, 2.868, 21.839], [8.031, 4.148, 25.737], [4.35, 5.957, 22.193], [9.785, 9.725, 23.928], [7.918, 6.268, 22.103], [5.797, 8.144, 20.787], [6.282, 4.472, 23.923], [2.726, 6.971, 21.655], [8.035, 10.237, 22.188], [4.534, 6.953, 25.682], [2.781, 7.002, 23.728], [9.793, 7.004, 23.729], [6.539, 0.051, 19.803], [8.031, 5.587, 24.21], [1.083, 5.67, 22.052], [2.779, 4.474, 23.926], [8.032, 0.337, 24.215], [4.535, 9.395, 25.74], [8.031, 9.397, 25.74], [1.035, 9.4, 25.745], [5.735, 3.219, 17.53], [10.456, 5.843, 11.184], [8.205, 7.1, 10.318], [8.564, 0.724, 14.782], [9.069, 5.289, 17.387], [4.462, 9.106, 18.049], [9.696, 4.456, 20.762], [3.148, 8.567, 20.625], [8.79, 2.347, 12.131], [5.866, 5.144, 20.54], [3.686, 2.662, 12.034], [0.207, 2.713, 14.429], [1.802, 8.119, 18.49], [1.55, 1.748, 10.325], [2.738, 5.882, 19.946], [2.33, 6.42, 14.155], [3.867, 0.198, 16.162], [1.63, 8.91, 13.554], [10.17, 9.202, 15.565], [1.256, 4.016, 18.112], [0.636, 1.382, 18.433], [8.013, 10.264, 12.595], [5.579, 6.979, 16.755], [10.077, 9.588, 19.284], [6.995, 3.295, 14.137]]}, "run_times": ["melt and quench of 2 cells with the learned potential PET-MAD, 64 runs (168 atoms): 2,013 to 5,289 s each on 4 vCPUs (AMD EPYC, Intel Xeon).", "r²SCAN relaxation, 127 runs (168 atoms): 137 to 1,746 s each on 16 vCPUs (AMD EPYC, Intel Xeon).", "HSE06 single point, 4 runs (168 atoms): 495 to 1,125 s each on 16 vCPUs (AMD EPYC, Intel Xeon).", "r²SCAN relaxation (168 atoms): 643 s on 16 vCPUs (AMD EPYC)."]}